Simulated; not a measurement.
{"conductor": "TiN (rock salt)", "space_group": "Fm-3m (225)", "shape": "a free-standing (100) film", "atoms_in_the_bare_cut's_repeat": "Ti5N5", "cover_on_the_upper_face": "O", "nominal_thickness_nm_at_r²SCAN's_lattice": 1.06, "series": ["The (100) films of TiN (rock salt), with O on the upper face", "Covers on the 1.06 nm (100) film of TiN (rock salt)"], "about": "The ballistic conductance counts the channels that are open along the current, with the atoms at rest. It's the most that this perfect periodic structure could pass, with ideal contacts, and isn't a resistivity: a real line conducts far less once it's longer than a mean free path, and roughness can scatter its surface's states most.", "method": "Plane-wave PAW DFT in VASP, in r²SCAN, PBEsol and RPBE, at 450 eV, with the datasets N, O and Ti_pv, about 13 Å of vacuum and no dipole correction. The structure is r²SCAN's, and in PBEsol and RPBE it's scaled evenly to that method's own bulk volume, without being relaxed again. The self-consistent run, which gives the work function, has a Gaussian smearing of 0.06 eV, and k-points that span 60 Å or more. In its fixed potential we took the bands and their slopes at 530 k-points in r²SCAN, on a mesh that is 3 times as fine near the Fermi level. Our own script then continued each level linearly across its cell of that mesh, found the chemical potential at 300 K, and averaged the number of open channels over the electrons' energies. The bulk's values are calculated likewise, along the same direction. The nominal thickness is that of a layer that holds the conductor's atoms at the bulk's mean volume for an atom. The adsorption energy is over the bare film and half of a molecule of O2, at 0 K and with no zero-point energy, so a negative one binds. 1 fΩ m² is 10⁻¹⁵ Ω m², and one quantum is 77.5 µS.", "structure_found_by": "It's a flat cut through the crystal. It keeps r²SCAN's bulk lattice along its plane, in the shortest repeat. PBEsol relaxed all its atoms, both as cut and from a shaken start with no symmetry. The shaken one ended no lower, to within 5 meV, so r²SCAN then relaxed the other. Longer repeats and other packings weren't searched, so it needn't be the lowest form, and a real film might reconstruct or break up. One O atom in each 2 of those repeats was then set on the upper face at 6 places in turn, and the whole film was shaken and relaxed in PBEsol. Those ended up to 1.64 eV apart, and r²SCAN relaxed the lowest, in any symmetry that it nearly had and that cost it no energy. Other coverages, other orders and starts beneath the face weren't tried. The cover has one atom in every 2 repeats of the bare film, or 5.6 per nm². It's perfectly ordered, so it changes the bands but scatters nothing. Its atoms lie 4.2 Å apart, in rows that are 4.2 Å apart and run at 45° to [011] and 0° to [001]. r²SCAN's relaxation has 0.1 eV of smearing, and k-points that span 40 Å or more. With those it also tried a start with parallel moments and one with mixed signs. No moment of 0.1 μB stayed that lowers the cell by 3 meV, so the final runs start with no spin.", "tests": "Our sums gave free electrons' exact conductance within 1% in one, two and three dimensions, but they can miscount at a node or a small gap, usually upwards, unless the mesh there is very fine. Several metals' bulk conductances are within about 1% of those that a second code, our DFT code, gave by another method, and CoSi's and CuAl2's within 3%. A finer mesh moved most tested bulks' by at most about 1%. In seven films, of Cu, Ru, Mo, NiAl, MoP, CoSi and NbAs, a cutoff of 600 eV, 5 Å more vacuum, denser k-points or a finer mesh for the bands moved r²SCAN's conductance by at most 1.1%, its excess energy by 0.4% and its work function by 0.03 eV (0.7%). ", "lab_check": "The conductance hasn't been checked against measurements. The work functions missed our check, on 24 clean faces of ten elements, in films of 1.5 nm or more, against Derry, Kern and Worth's recommended values (as arXiv:1902.07811 quotes them). On average r²SCAN's were 0.28 eV (5.9%) off, PBEsol's 0.20 eV (4.2%) and RPBE's 0.41 eV (8.7%), mostly too low, where our mark was 5%. Their changes between faces were 38 to 43% off, against a mark of 35%, though about 89% had the right sign.", "doubts": ["Some of these results are doubtful; see the notes after them."], "results": {"r²SCAN": {"ballistic_conductance_along": {"[011]": {"in_quanta_of_2e2_over_h_per_nm_of_width": 13.0, "per_area_of_the_cross_section_per_fOhm_m2": 0.948, "the_bulk's_per_fOhm_m2": 1.26, "over_the_bulk's": 0.755, "over_the_bare_film's": 0.742, "quanta_with_the_chemical_potential_shifted_by_eV": {"-0.2": 11.9, "-0.1": 12.3, "+0.1": 14.2, "+0.2": 15.6}, "conductivity_over_the_bulk's_if_all_states_had_one_lifetime": 0.643}, "[001]": {"in_quanta_of_2e2_over_h_per_nm_of_width": 11.6, "per_area_of_the_cross_section_per_fOhm_m2": 0.853, "the_bulk's_per_fOhm_m2": 1.13, "over_the_bulk's": 0.757, "over_the_bare_film's": 0.723, "quanta_with_the_chemical_potential_shifted_by_eV": {"-0.2": 11.0, "-0.1": 11.2, "+0.1": 12.6, "+0.2": 13.7}, "conductivity_over_the_bulk's_if_all_states_had_one_lifetime": 0.643}}, "density_of_states_at_the_chemical_potential_per_eV_and_atom_of_the_conductor": 0.377, "the_bulk's_density_of_states": 0.409, "mean_of_the_two_faces'_work_functions_eV": 4.94, "adsorption_energy_eV_per_atom": -2.78}, "PBEsol": {"lengths_scaled_by": 0.9933, "ballistic_conductance_along": {"[011]": {"in_quanta_of_2e2_over_h_per_nm_of_width": 13.1, "per_area_of_the_cross_section_per_fOhm_m2": 0.962, "the_bulk's_per_fOhm_m2": 1.27, "over_the_bulk's": 0.759, "over_the_bare_film's": 0.74, "quanta_with_the_chemical_potential_shifted_by_eV": {"-0.2": 12.1, "-0.1": 12.4, "+0.1": 14.2, "+0.2": 15.7}, "conductivity_over_the_bulk's_if_all_states_had_one_lifetime": 0.639}, "[001]": {"in_quanta_of_2e2_over_h_per_nm_of_width": 11.8, "per_area_of_the_cross_section_per_fOhm_m2": 0.866, "the_bulk's_per_fOhm_m2": 1.13, "over_the_bulk's": 0.764, "over_the_bare_film's": 0.725, "quanta_with_the_chemical_potential_shifted_by_eV": {"-0.2": 11.1, "-0.1": 11.3, "+0.1": 12.6, "+0.2": 13.8}, "conductivity_over_the_bulk's_if_all_states_had_one_lifetime": 0.639}}, "density_of_states_at_the_chemical_potential_per_eV_and_atom_of_the_conductor": 0.373, "the_bulk's_density_of_states": 0.404, "mean_of_the_two_faces'_work_functions_eV": 5.02, "adsorption_energy_eV_per_atom": -2.32}, "RPBE": {"lengths_scaled_by": 1.0095, "ballistic_conductance_along": {"[011]": {"in_quanta_of_2e2_over_h_per_nm_of_width": 12.9, "per_area_of_the_cross_section_per_fOhm_m2": 0.933, "the_bulk's_per_fOhm_m2": 1.23, "over_the_bulk's": 0.759, "over_the_bare_film's": 0.74, "quanta_with_the_chemical_potential_shifted_by_eV": {"-0.2": 11.8, "-0.1": 12.2, "+0.1": 14.2, "+0.2": 15.6}, "conductivity_over_the_bulk's_if_all_states_had_one_lifetime": 0.643}, "[001]": {"in_quanta_of_2e2_over_h_per_nm_of_width": 11.6, "per_area_of_the_cross_section_per_fOhm_m2": 0.839, "the_bulk's_per_fOhm_m2": 1.1, "over_the_bulk's": 0.764, "over_the_bare_film's": 0.723, "quanta_with_the_chemical_potential_shifted_by_eV": {"-0.2": 10.9, "-0.1": 11.1, "+0.1": 12.5, "+0.2": 13.7}, "conductivity_over_the_bulk's_if_all_states_had_one_lifetime": 0.643}}, "density_of_states_at_the_chemical_potential_per_eV_and_atom_of_the_conductor": 0.403, "the_bulk's_density_of_states": 0.44, "mean_of_the_two_faces'_work_functions_eV": 4.83, "adsorption_energy_eV_per_atom": -2.42}}, "agreement_on_the_conductance_per_area": {"[011]": {"range_across_methods_as_percent_of_their_mean": 3, "it_is": "below the bulk's in every method"}, "[001]": {"range_across_methods_as_percent_of_their_mean": 3, "it_is": "below the bulk's in every method"}}, "inside_the_film": {"about": "In r²SCAN. The shares of the conductance along [011] weigh each state by its projections on the atoms' spheres, which favour d orbitals.", "layers": 5, "spacings_of_the_top_layers_in_the_bulk_and_here_A": [[2.117, 2.222], [2.117, 2.146], [2.117, 2.136]], "the_cover": {"atoms_per_nm2": 5.6, "height_over_the_conductor's_highest_atom_A": 1.63, "bonds_within_1.25_times_its_shortest_A": {"Ti": [1.63]}, "percent_of_the_conductance": 0.1}, "percent_of_the_conductance_by_layer_from_the_top": [["Ti2N2", 10.1], ["Ti2N2", 18.1], ["Ti2N2", 21.3], ["Ti2N2", 26.8], ["Ti2N2", 23.6]]}, "structure_in_r²SCAN": {"repeat_A": [[2.9943, 2.9943, 0.0], [-2.9943, 2.9943, 0.0]], "currents'_directions": {"[011]": [1.0, 0.0, 0.0], "[001]": [0.707, 0.707, 0.0]}, "atoms_A": [["N", 1.516, 1.549, 7.39], ["Ti", 0.018, 0.052, 7.55], ["N", 0.018, 0.052, 9.542], ["Ti", 1.516, 1.549, 9.561], ["N", 1.516, 1.549, 11.692], ["Ti", 0.018, 0.052, 11.641], ["N", 0.018, 0.052, 13.742], ["Ti", 1.516, 1.549, 13.882], ["N", 1.516, 1.549, 15.939], ["Ti", 0.018, 0.052, 16.51], ["N", 1.516, 4.543, 7.39], ["Ti", 0.018, 3.046, 7.539], ["N", 0.018, 3.046, 9.562], ["Ti", 1.516, 4.543, 9.561], ["N", 1.516, 4.543, 11.692], ["Ti", 0.018, 3.046, 11.744], ["N", 0.018, 3.046, 13.85], ["Ti", 1.516, 4.543, 13.882], ["N", 1.516, 4.543, 15.939], ["Ti", 0.018, 3.046, 15.856], ["O", 0.018, 0.052, 18.14]]}, "notes_on_the_results": {"doubts": ["An atom moved by 0.7 Å from the bare film, so this has partly rebuilt itself, and may no longer have the named faces or the crystal's packing."]}, "run_times": ["r²SCAN relaxation of a bulk crystal, in VASP, 2 runs (2 atoms): 19 to 41 s each on 16 vCPUs (AMD EPYC).", "r²SCAN bands of a bulk crystal, in VASP (2 atoms): 343 s on 16 vCPUs (Intel Xeon).", "PBEsol relaxation of a bulk crystal, in VASP, 2 runs (2 atoms): 12 to 13 s each on 16 vCPUs (AMD EPYC, Intel Xeon).", "PBEsol bands of a bulk crystal, in VASP (2 atoms): 87 s on 16 vCPUs (Intel Xeon).", "RPBE relaxation of a bulk crystal, in VASP, 2 runs (2 atoms): 11 to 15 s each on 16 vCPUs (AMD EPYC, Intel Xeon).", "RPBE bands of a bulk crystal, in VASP (2 atoms): 105 s on 16 vCPUs (Intel Xeon).", "PBEsol relaxation of a film, in VASP, 9 runs (10 to 21 atoms): 96 to 2,432 s each on 16 vCPUs (AMD EPYC, Intel Xeon).", "r²SCAN relaxation of a film, in VASP, 2 runs (10 to 21 atoms): 548 to 1,861 s each on 16 vCPUs (AMD EPYC, Intel Xeon).", "r²SCAN single point of a film, in VASP, 5 runs (10 to 21 atoms): 178 to 1,044 s each on 16 vCPUs (AMD EPYC, Intel Xeon).", "r²SCAN bands of a film, in VASP, 2 runs (10 to 21 atoms): 3,534 to 6,821 s each on 16 vCPUs (AMD EPYC).", "r²SCAN single point of a bulk crystal, in VASP (2 atoms): 57 s on 16 vCPUs (Intel Xeon).", "PBEsol bands of a film, in VASP, 2 runs (10 to 21 atoms): 873 to 3,307 s each on 16 vCPUs (AMD EPYC).", "PBEsol single point of a bulk crystal, in VASP (2 atoms): 21 s on 16 vCPUs (Intel Xeon).", "RPBE bands of a film, in VASP, 2 runs (10 to 21 atoms): 1,130 to 4,151 s each on 16 vCPUs (AMD EPYC, Intel Xeon).", "RPBE single point of a bulk crystal, in VASP (2 atoms): 18 s on 16 vCPUs (Intel Xeon).", "PBEsol relaxation of a film, in VASP, which ended unfinished (21 atoms): 3,492 s on 16 vCPUs (AMD EPYC).", "r²SCAN relaxation of a molecule, in VASP, 2 runs (2 atoms): 24 to 63 s each on 16 vCPUs (AMD EPYC).", "r²SCAN single point of a molecule, in VASP (2 atoms): 34 s on 16 vCPUs (AMD EPYC).", "PBEsol single point of a film, in VASP (10 atoms): 108 s on 16 vCPUs (Intel Xeon).", "PBEsol relaxation of a molecule, in VASP, 2 runs (2 atoms): 14 to 30 s each on 16 vCPUs (AMD EPYC).", "PBEsol single point of a molecule, in VASP (2 atoms): 14 s on 16 vCPUs (AMD EPYC).", "RPBE single point of a film, in VASP (10 atoms): 168 s on 16 vCPUs (Intel Xeon).", "RPBE relaxation of a molecule, in VASP, 2 runs (2 atoms): 17 to 28 s each on 16 vCPUs (AMD EPYC).", "RPBE single point of a molecule, in VASP (2 atoms): 13 s on 16 vCPUs (AMD EPYC)."]}